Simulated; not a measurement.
{"material": "amorphous Ge₁₈S₅₈Se₂₄", "nominal_atomic_percent": {"Ge": 18.0, "S": 58.0, "Se": 24.0}, "how_its_cells_were_made": "A learned potential (a NEP) cooled 6 melts of about 100 atoms (starting temperature 1200 K) at 0.7 K/ps, under 0.3 GPa, and another, PET-MAD, annealed them. VASP, in r²SCAN+rVV10 without spin, then relaxed each glass's atoms and volume at 0 K. The melts were cooled under a load, which was chosen to bring six trial glasses near their measured densities. So fast a quench leaves more disorder than a real glass has, and the composition may really crystallise or unmix.", "cells": 6, "density": {"method": "The volume that VASP's r²SCAN+rVV10 gave after the learned potential's quench.", "known_error": "It was about 4% under the measured density in 32 chalcogenide glasses and films.", "g_per_cm3": 2.98}, "thermal_conductivity": {"method": "Calculated by the harmonic theory of Allen and Feldman, in r²SCAN+rVV10 without spin, by our plane-wave PAW DFT code. That relaxed each cell's atoms again at its volume, to 0.003 eV/Å, and found its force constants by perturbation theory, at 300 eV and Γ. They were interpolated to 4×4×4 wavevectors, with the long-ranged forces of the Born charges. Those forces are left out in cell 4, where the filled and empty levels at that k-point, which may be a defect's, lie within 0.5 eV, and the levels there are smeared by 0.05 eV. A mode's diffusivity sums its couplings to the others by the heat flux, and we gave that sum's delta function a Gaussian's standard deviation of 0.54 to 0.57 meV, which is four spacings of the lower half of the modes. The modes have Bose–Einstein statistics, and the structure is frozen at every temperature. Anharmonicity, the long free paths of sound waves, any electrons' heat and a film's interfaces are left out.", "known_error": "It usually reads low, and it failed its check on changes. For about 35 chalcogenide glasses and films at room temperature, it gave a median of about 0.75 of the measured value, and 0.6 to 1.15 for eight in ten. Most bulk selenides read about 0.7, as did Ge₂Sb₂Te₅, the best-measured film, while one laboratory's films and two Te-rich glasses mostly read high. It followed the changes among bulk Ge–Ga–Se glasses, but among like tellurides it did worse than assuming none. Other temperatures are unchecked, and many such glasses soften or crystallise below 600 K.", "numerical_tests": "In tests on about ten chalcogenide cells, another k-point moved the value at 300 K by up to 4%, and the recommended 500 eV by about 1% at most. Leaving out the Born charges' forces lowered it by 2 to 6%. VASP's force constants, with our own sum, gave 7% more in one cell. Twice the atoms moved GeSe₂'s by −1 ± 3%.", "cautions": ["Some of these results are doubtful; see the notes after them."], "at_300_k_w_per_m_k": 0.144, "its_standard_error_over_the_cells": 0.004, "by_cell_at_300_k_w_per_m_k": {"1": 0.158, "2": 0.148, "3": 0.141, "4": 0.143, "5": 0.142, "6": 0.129}, "thermal_diffusivity_at_300_k_mm2_per_s": 0.109, "by_temperature_w_per_m_k": {"100 K": 0.125, "150 K": 0.135, "200 K": 0.139, "250 K": 0.142, "300 K": 0.144, "400 K": 0.145, "500 K": 0.146, "600 K": 0.146}, "notes_on_the_results": {"cautions": ["In cell 5, some interpolated modes away from Γ are imaginary, and are left out."]}}, "minimum_thermal_conductivity": {"method": "Cahill and Pohl's formula, for comparison, with the speeds of sound from Voigt's averages of VASP's r²SCAN+rVV10 elastic constants. For those a learned potential proposed how the ions follow a strain.", "known_error": "It reads high. For about 35 chalcogenides, the value at 300 K was a median 1.3 times the measured one, and 1.1 to 2.1 for eight in ten. Such cells' Young's moduli average about 14% under the measured ones, so the speeds are probably a little low.", "longitudinal_and_transverse_speeds_km_per_s": [2.3, 1.23], "at_300_k_w_per_m_k": 0.28, "at_high_temperature_w_per_m_k": 0.29}, "thermodynamics": {"method": "Our harmonic sums over the same r²SCAN+rVV10 modes of our DFT code, at constant volume.", "known_error": "They weren't checked against measurements. They leave out anharmonicity, expansion, the glass transition and the configurational entropy.", "heat_capacity_j_per_g_k": {"100 K": 0.274, "150 K": 0.348, "200 K": 0.395, "250 K": 0.423, "300 K": 0.442, "400 K": 0.462, "500 K": 0.473, "600 K": 0.479}, "vibrational_entropy_at_300_k_j_per_k_and_mole_of_atoms": 34.4, "zero_point_energy_mev_per_atom": 38.5}, "vibrations": {"method": "Our sums over the same harmonic r²SCAN+rVV10 modes and Allen–Feldman diffusivities of our DFT code, with the cells pooled. A participation ratio is 1 where all atoms share a mode's energy equally.", "known_error": "They weren't checked against measurements. In four cells of various glasses, VASP's wavenumbers agreed within about 5 cm⁻¹ (root mean square). So small a cell describes the lowest band poorly, and overstates a localised mode's participation ratio.", "columns": ["per cent of the modes", "their mean diffusivity in mm²/s", "per cent of the conductivity at 300 K", "their mean participation ratio at Γ", "per cent of the infrared intensity at Γ, by the Born charges of cells 1, 2, 3, 5 and 6"], "by_wavenumber_per_cm": {"0 to 50": [12.8, 0.329, 43.0, 0.39, 0.2], "50 to 100": [18.0, 0.173, 31.5, 0.4, 1.2], "100 to 150": [14.6, 0.092, 13.4, 0.33, 3.4], "150 to 200": [11.4, 0.053, 5.9, 0.21, 6.0], "200 to 250": [6.0, 0.012, 0.7, 0.08, 5.1], "250 to 300": [5.3, 0.007, 0.3, 0.06, 6.7], "300 to 350": [7.5, 0.017, 1.1, 0.08, 21.3], "350 to 400": [14.0, 0.033, 3.6, 0.12, 43.4], "400 to 450": [5.9, 0.013, 0.6, 0.08, 10.8], "450 to 500": [3.4, 0.001, 0.0, 0.03, 1.6], "500 to 550": [0.9, 0.001, 0.0, 0.02, 0.4]}}, "dielectric_response": {"method": "Perturbation theory in r²SCAN+rVV10 by our DFT code, on one shifted k-point, with the ions' part from the harmonic modes at Γ. One soft mode can dominate that part in a cell, so these are medians over cells 1, 2, 3, 5 and 6.", "known_error": "These weren't checked against measurements, and defect levels in a quenched cell's gap can inflate them. In 99 chalcogenide cells the electronic constant was a median 6% above that of a method in VASP, and the static one 9%.", "electronic_dielectric_constant": 5.05, "static_dielectric_constant": 6.18, "mean_born_charges_e": {"Ge": 2.43, "S": -0.67, "Se": -0.18}}, "run_times": ["r²SCAN+rVV10 relaxation, perturbation theory with a field and Allen–Feldman sums in our DFT code, 5 runs (100 atoms): 636 to 868 s each on 16 vCPUs (AMD EPYC).", "r²SCAN+rVV10 relaxation, perturbation theory and Allen–Feldman sums in our DFT code (100 atoms): 723 s on 16 vCPUs (AMD EPYC)."]}